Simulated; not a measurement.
{"formula": "Li6AsS5I", "space_group": "Cc", "property": "band gap", "method": {"name": "HSE06, without phonons or spin–orbit coupling, but for the values that name the coupling", "program": "dft", "known_error": "In our tests on 150 semiconductors to which it gave 1 to 4 eV, HSE06 missed the measured gap by 0.3 eV on average, and was up to about 1 eV too narrow in ionic ones."}, "notes": ["The change that spin–orbit coupling makes to the gap is from HSE06 made self-consistent with it.", "In our tests on 16 gaps under 4 eV, HSE06 with the coupling was 0.2 eV narrower than measured on average, and it can be 1 eV narrower in an ionic crystal."], "caution": "The crystal's structure or ground state is in some doubt; see the notes after the results.", "values": {"band_gap_eV": 2.46, "gap_type": "direct", "valence_top_at": "Γ", "conduction_bottom_at": "Γ", "least_direct_gap_eV": 2.46, "band_gap_with_spin_orbit_eV": 2.34, "least_direct_gap_with_spin_orbit_eV": 2.34}, "structure": {"cell": {"a": 12.545, "b": 7.163, "c": 12.637, "beta": 108.96}, "sites": [["Li", "4a", 0, 0.0018, 0], ["Li", "4a", 0.0149, 0.4807, 0.4997], ["Li", "4a", 0.0173, 0.333, 0.2], ["Li", "4a", 0.1866, 0.249, 0.9214], ["Li", "4a", 0.2069, 0.01, 0.6928], ["Li", "4a", 0.2886, 0.4183, 0.1873], ["As", "4a", 0.2501, 0.2443, 0.4528], ["S", "4a", 0.067, 0.2352, 0.3941], ["S", "4a", 0.1232, 0.2519, 0.0802], ["S", "4a", 0.3036, 0.4925, 0.3855], ["S", "4a", 0.3125, 0.0025, 0.8926], ["S", "4a", 0.314, 0.2533, 0.6343], ["I", "4a", 0.0063, 0.2505, 0.6951]], "relaxed_in": "r²SCAN", "starting_structure": "a calculated one from the Materials Cloud three-dimensional crystals database, as copied in the data set Massive Atomic Diversity"}, "ground_state": {"method": "r²SCAN", "program": "dft", "energy_above_hull_meV_per_atom": 0, "band_gap_eV": 1.75, "band_gap_with_spin_orbit_eV": 1.65, "magnetic_order": "none"}, "notes_on_the_results": {"notes": ["The remaining notes are on the crystal's structure and ground state.", "The competing phase LiI in space group P6_3mc has its ions in tetrahedra, and isn't the usual form, which is rock salt."]}, "run_times": {"this_property": ["HSE06 single point with band energies (26 atoms, 24 k-points, bands at 3 k-points): 45 s on 32 vCPUs (AMD EPYC).", "HSE06 single point (26 atoms, 9 k-points): 22 s on 16 vCPUs (AMD EPYC).", "HSE06+SOC single point (26 atoms, 9 k-points): 2.3 min on 16 vCPUs (AMD EPYC).", "Together these used 66 vCPU-minutes."]}}